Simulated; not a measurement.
{"material": "Mg(0001) on MgF₂(101) (rutile structure)", "family": "metal films on oxides and halides", "design": {"metal": "Mg(0001)", "substrate": "MgF2(101)"}, "interface": "Mg(0001) on MgF₂(101) (rutile structure)", "metal_structure": "hcp", "model": "A clean film on a clean face, at 0 K. It is strained to a common cell with at least six of its atoms to a layer, and never to a smaller one or a multiple of that, even where the two lattices match, so it usually meets the face at many different sites. The work of adhesion is the work to part them, or twice the metal's surface energy if that is less. The contact angle follows from it by the Young–Dupré equation.", "method": "r²SCAN+rVV10 with PAW at 450 eV, in the DFT code. The learned potential PET-MAD searched for the face's reconstruction and the film's placing, and DFT relaxed the lowest that it found, with the ceramic's lower half held and the film's outer layers rigid. There is no dipole correction. Each material's crystal and surface energy, and an insulator's band edges, were calculated once beforehand, and aren't among this design's timed runs.", "check_against_measurements": {"summary": "The work of adhesion was compared with published wetting, mostly read at second hand (Harding 1970, Ogino 1973, Li 1992, Gladkikh 2015, and others). Nearly all is of liquid drops, whose works were divided by 0.78, the median ratio of the liquids' measured tensions to the calculated surface energies. On 46 pairs, changes were 0.73 J/m² off, against 0.84 for predicting none, but changes of substrate alone were no better than predicting none, and Fe, Co and Ni on silica came out about 1 J/m² too low. So the least change is supported only for a change of metal. A single contact angle, fitted to all pairs, does better, at 0.60. Pairs that reacted in the laboratory were left out, though some are allowed here, such as Ti on MgO. The angle was not scored, and the height and the barrier are unchecked. Three pairs that were found later, on Y₂O₃ and BaTiO₃, were missed by 0.4 to 0.6 J/m², and leave those figures nearly as they are. Only 16 of the listed crystals were compared, so the rest are unchecked, as are films of Sb, Bi and compounds.", "properties": {"work of adhesion": {"bar": "missed, with an error in a change of 0.73 J/m² where at most 0.45 was allowed, and 73% of signs right where 80% were needed", "least_change_taken_as_resolved": "0.8 J/m²"}}, "failed": {"a work of adhesion's change between two substrates": "an error in a change of 0.68 J/m², against a bar of 0.45 and 0.60 for predicting no change"}}, "work_of_adhesion_J_per_m2": 0.54, "work_to_part_J_per_m2": 0.54, "work_to_part_before_sides_relax_J_per_m2": 0.73, "work_to_part_by_PET_MAD_J_per_m2": 0.41, "given_back_as_sides_relax_J_per_m2": {"film": 0.04, "ceramic": 0.15}, "contact_angle_degrees": 101, "metal_surface_energy_J_per_m2": 0.66, "ceramic_surface_energy_mean_of_both_faces_J_per_m2": 1.01, "first_layer_above_highest_ceramic_atom_angstrom": 2.09, "first_layer_to_nearest_ceramic_atom": {"Mg–F": {"least_angstrom": 2.09, "mean_angstrom": 2.51, "film_atoms": 6, "film_atoms_near_the_least": 4, "near_means_within_angstrom": 0.35}, "Mg–Mg": {"least_angstrom": 3.17, "mean_angstrom": 3.31, "film_atoms": 6, "film_atoms_near_the_least": 4, "near_means_within_angstrom": 0.35}}, "in_the_top_angstrom_of_a_cell_of_the_bare_face": "2 F and 2 Mg", "area_angstrom2": 50.8, "film_principal_strains": [0.0003, -0.0359], "angle_as_laid_between_film_shortest_in_plane_bond_and_face_shortest_repeat_degrees": 0.0, "k_mesh": [5, 3, 1], "electron_barrier_with_HSE06_edges_eV": 2.09, "ceramic_HSE06_gap_on_its_mesh_eV": 9.54, "barrier_range_over_the_middle_atoms_eV": 0.14, "barrier_definition": "The bulk's HSE06 conduction edge, lined up on the electrostatic potential at the slab's middle atoms, less the slab's r²SCAN+rVV10 Fermi level. The range is the span of those atoms' line-ups. That span is between single sites of a thin, relaxed slab, and isn't the mean's error. In 173 test designs the innermost atoms alone moved the mean by at most about 0.25 eV.", "bulk_HSE06_and_r2SCAN_edges_seconds_on_16_CPUs": 7, "structure_relaxed_by_PET_MAD": {"cell_angstrom": [[-5.516, 0.0, 0.0], [0.0, -9.209, 0.0], [0.0, 0.0, 30.146]], "elements": ["F", "F", "F", "F", "Mg", "Mg", "Mg", "Mg", "F", "F", "F", "F", "F", "F", "F", "F", "Mg", "Mg", "Mg", "Mg", "F", "F", "F", "F", "F", "F", "F", "F", "Mg", "Mg", "Mg", "Mg", "F", "F", "F", "F", "F", "F", "F", "F", "Mg", "Mg", "Mg", "Mg", "F", "F", "F", "F", "Mg", "Mg", "Mg", "Mg", "Mg", "Mg", "Mg", "Mg", "Mg", "Mg", "Mg", "Mg", "Mg", "Mg", "Mg", "Mg", "Mg", "Mg", "Mg", "Mg", "Mg", "Mg", "Mg", "Mg"], "positions_angstrom": [[-4.519, -1.383, 5.502], [-4.519, -5.987, 5.502], [-1.76, -0.919, 5.5], [-1.76, -5.523, 5.5], [-0.538, -2.17, 6.284], [-0.538, -6.774, 6.284], [-3.295, -4.739, 6.286], [-3.295, -0.135, 6.286], [-2.177, -3.202, 6.948], [-2.177, -7.807, 6.948], [-4.936, -3.704, 6.948], [-4.936, -8.308, 6.948], [-0.666, -1.396, 8.078], [-0.666, -6.0, 8.078], [-3.423, -0.907, 8.079], [-3.423, -5.511, 8.079], [-2.265, -2.331, 8.786], [-2.265, -6.935, 8.786], [-5.024, -4.577, 8.784], [-5.024, -9.181, 8.784], [-3.857, -3.21, 9.56], [-3.857, -7.815, 9.56], [-1.098, -3.696, 9.56], [-1.098, -8.3, 9.56], [-2.331, -1.406, 10.588], [-2.324, -6.017, 10.598], [-5.083, -0.889, 10.597], [-5.09, -5.5, 10.588], [-3.935, -2.298, 11.31], [-3.94, -6.9, 11.314], [-1.175, -4.609, 11.311], [-1.179, -0.006, 11.314], [0.01, -3.23, 12.116], [0.007, -7.841, 12.136], [-2.749, -3.677, 12.11], [-2.752, -8.274, 12.129], [-4.026, -1.378, 13.173], [-4.029, -5.964, 13.114], [-1.273, -0.943, 13.114], [-1.27, -5.531, 13.174], [-0.102, -2.329, 13.869], [-0.111, -6.928, 13.879], [-2.862, -4.573, 13.86], [-2.87, -9.182, 13.869], [-1.679, -3.172, 14.652], [-1.478, -8.091, 14.728], [-4.438, -3.741, 14.651], [-4.236, -8.031, 14.728], [-1.656, -2.646, 16.672], [-4.328, -1.174, 17.014], [-1.567, -5.746, 17.014], [-4.414, -4.274, 16.669], [-1.47, -8.833, 16.741], [-4.228, -7.295, 16.746], [-2.597, -4.193, 19.418], [-5.355, -2.718, 19.421], [-2.555, -7.307, 19.441], [-5.295, -5.76, 19.492], [-2.538, -1.149, 19.49], [-5.315, -8.811, 19.439], [-1.59, -2.692, 22.083], [-4.349, -1.157, 22.083], [-1.59, -5.762, 22.083], [-4.349, -4.227, 22.083], [-1.59, -8.831, 22.083], [-4.349, -7.296, 22.083], [-2.51, -4.227, 24.646], [-5.268, -2.692, 24.646], [-2.51, -7.296, 24.646], [-5.268, -5.762, 24.646], [-2.51, -1.157, 24.646], [-5.268, -8.831, 24.646]]}, "structure_relaxed_by_DFT": {"cell_angstrom": [[-5.516, 0.0, 0.0], [0.0, -9.209, 0.0], [0.0, 0.0, 30.146]], "elements": ["F", "F", "F", "F", "Mg", "Mg", "Mg", "Mg", "F", "F", "F", "F", "F", "F", "F", "F", "Mg", "Mg", "Mg", "Mg", "F", "F", "F", "F", "F", "F", "F", "F", "Mg", "Mg", "Mg", "Mg", "F", "F", "F", "F", "F", "F", "F", "F", "Mg", "Mg", "Mg", "Mg", "F", "F", "F", "F", "Mg", "Mg", "Mg", "Mg", "Mg", "Mg", "Mg", "Mg", "Mg", "Mg", "Mg", "Mg", "Mg", "Mg", "Mg", "Mg", "Mg", "Mg", "Mg", "Mg", "Mg", "Mg", "Mg", "Mg"], "positions_angstrom": [[-4.519, -1.383, 5.502], [-4.519, -5.987, 5.502], [-1.76, -0.919, 5.5], [-1.76, -5.523, 5.5], [-0.538, -2.17, 6.284], [-0.538, -6.774, 6.284], [-3.295, -4.739, 6.286], [-3.295, -0.135, 6.286], [-2.177, -3.202, 6.948], [-2.177, -7.807, 6.948], [-4.936, -3.704, 6.948], [-4.936, -8.308, 6.948], [-0.666, -1.396, 8.078], [-0.666, -6.0, 8.078], [-3.423, -0.907, 8.079], [-3.423, -5.511, 8.079], [-2.265, -2.331, 8.786], [-2.265, -6.935, 8.786], [-5.024, -4.577, 8.784], [-5.024, -9.181, 8.784], [-3.857, -3.21, 9.56], [-3.857, -7.815, 9.56], [-1.098, -3.696, 9.56], [-1.098, -8.3, 9.56], [-2.334, -1.4, 10.558], [-2.326, -6.012, 10.569], [-5.084, -0.895, 10.568], [-5.092, -5.508, 10.558], [-3.926, -2.294, 11.332], [-3.93, -6.897, 11.336], [-1.167, -4.614, 11.332], [-1.172, -0.01, 11.336], [0.008, -3.222, 12.095], [0.002, -7.828, 12.114], [-2.75, -3.686, 12.095], [-2.756, -8.289, 12.114], [-4.036, -1.368, 13.128], [-4.037, -5.948, 13.078], [-1.279, -0.961, 13.078], [-1.278, -5.54, 13.129], [-0.097, -2.325, 13.871], [-0.115, -6.919, 13.878], [-2.855, -4.583, 13.871], [-2.873, -9.198, 13.878], [-1.675, -3.177, 14.614], [-1.482, -8.086, 14.682], [-4.433, -3.732, 14.614], [-4.24, -8.031, 14.681], [-1.668, -2.649, 16.64], [-4.338, -1.166, 16.964], [-1.58, -5.747, 16.963], [-4.426, -4.263, 16.64], [-1.478, -8.82, 16.705], [-4.236, -7.301, 16.705], [-2.605, -4.195, 19.367], [-5.363, -2.719, 19.366], [-2.567, -7.309, 19.386], [-5.298, -5.761, 19.433], [-2.54, -1.154, 19.433], [-5.326, -8.814, 19.386], [-1.584, -2.69, 22.005], [-4.342, -1.155, 22.005], [-1.584, -5.76, 22.005], [-4.342, -4.225, 22.005], [-1.584, -8.829, 22.005], [-4.342, -7.294, 22.005], [-2.504, -4.225, 24.568], [-5.262, -2.69, 24.568], [-2.504, -7.294, 24.568], [-5.262, -5.76, 24.568], [-2.504, -1.155, 24.568], [-5.262, -8.829, 24.568]]}, "run_times": ["search of a film's placings with PET-MAD (72 atoms): 45 s on 16 vCPUs (AMD EPYC).", "r²SCAN+rVV10 relaxation of a slab, 5 runs (24 to 72 atoms): 25 to 131 s each on 16 vCPUs (AMD EPYC, Intel Xeon).", "r²SCAN+rVV10 levels of a slab (72 atoms): 86 s on 16 vCPUs (Intel Xeon)."]}